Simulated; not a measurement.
{"formula": "K2MnRh2S6", "space_group": "C2/m", "property": "magnetic ordering temperature, exchange couplings and magnons", "method": {"name": "r²SCAN fit to collinear orders' energies, with a classical Monte Carlo", "program": "The DFT code and UppASD 6.0.2", "known_error": "On insulators in our tests, it came within a quarter of the measured ordering temperature for 8 of 17, and was mostly too high."}, "notes": ["These values belong to the calculated collinear order, which may well not be the real one, and another order would have others.", "The couplings are from the energies of collinear orders, with the relaxed crystal held. 10 runs were made, in cells of up to 22 atoms. The k-meshes have 24 to 30 points.", "They are fitted to E = −Σ J e·e over pairs of unit vectors, so a positive J favours parallel spins. There are 5 couplings, out to 9.0 Å, which take in those of longer bonds. They have as many terms as there are energies, so nothing tests the fit.", "The model leaves out anisotropy, which can hold a collinear order against a small gain.", "The Curie–Weiss temperature is much rougher than an ordering temperature, and can have the wrong sign where couplings compete.", "A coupling's neighbours are the number of such pairs that an atom of its first site has, on average.", "With the same couplings, quantum spins S would have mean-field and Curie–Weiss temperatures (S + 1)/S times as large as these classical ones.", "For Cr, Mn, Fe and Ni, r²SCAN's couplings are about 1.2 to 2.2 times too strong (judging by Alaei et al., arXiv:2504.15764). Classical spins order too low, which partly hides that in the temperature.", "The remaining notes are on the crystal's structure and ground state.", "r²SCAN can choose the wrong magnetic order, or give one to a crystal that really has none."], "caution": "Some of these results are doubtful; see the notes after them.", "structure": {"cell": {"a": 6.143, "b": 10.659, "c": 7.497, "beta": 106.16}, "sites": [["K", "4g", 0, 0.1679, 0], ["Mn", "2c", 0, 0, 0.5], ["Rh", "4h", 0, 0.3326, 0.5], ["S", "4i", 0.2748, 0, 0.33], ["S", "8j", 0.2237, 0.1647, 0.6695]], "relaxed_in": "r²SCAN", "starting_structure": "a calculated one from the Alexandria database"}, "values": {"neel_temperature_K": null, "mean_field_temperature_K": null, "curie_weiss_temperature_K": -15, "model_keeps_the_order": false, "magnon_bandwidth_meV": null, "mean_spins_with_what_they_induce_μB": {"Mn": 3.0}, "chief_couplings": [{"pair": "Mn–Mn", "distance_Å": 6.15, "neighbours": 2, "spins": "opposed", "J_meV": -0.77}, {"pair": "Mn–Mn", "distance_Å": 6.15, "neighbours": 4, "spins": "half opposed", "J_meV": -0.61}, {"pair": "Mn–Mn", "distance_Å": 7.5, "neighbours": 2, "spins": "parallel", "J_meV": 0.0}, {"pair": "Mn–Mn", "distance_Å": 8.26, "neighbours": 2, "spins": "opposed", "J_meV": -0.16}, {"pair": "Mn–Mn", "distance_Å": 9.01, "neighbours": 4, "spins": "half opposed", "J_meV": 0.08}]}, "ground_state": {"method": "r²SCAN", "program": "dft", "energy_above_hull_meV_per_atom": 0, "magnetic_order": "antiferromagnetic"}, "notes_on_the_results": {"notes": ["All of one atom's couplings add up to: Mn +1.87 meV. In such a sum each counts as positive where it favours this order. In the model, parallel spins lie 2.9 meV per spin above this order, with the structure held.", "Cooled in UppASD, the model ends in a spiral or canted state, 0.33 meV per spin below this order. That gain is 25.9% of the cooled state's energy. In that state the Mn–Mn pairs at 6.15 Å that are parallel in this order have a mean cosine of −0.38, and the Mn–Mn pairs at 6.15 Å that are opposed in this order have a mean cosine of −0.56.", "In a classical Monte Carlo (UppASD) the cooled state orders at 5.2 K, against 9.7 K in mean field. Since that state isn't the collinear order that was calculated, neither of its temperatures is given as a value.", "The remaining notes are on the crystal's structure and ground state.", "Without a U, the gap in r²SCAN of a compound with moments on an open d shell can be several times too narrow."]}, "run_times": {"this_property": ["r²SCAN single point, 8 runs (22 atoms, spin-polarised): from 10 s (24 k-points) to 20 s (30 k-points) on 16 vCPUs, summing to 1.9 min.", "r²SCAN single point, 2 runs (22 atoms, 24 k-points, spin-polarised): 17 to 21 s each on 4 vCPUs.", "UppASD, classical Heisenberg Monte Carlo temperature scan with the model's ground state (2 spins and 14 couplings per cell, supercells of some thousands of spins): 17 s on 16 vCPUs (Intel Xeon).", "Together these used 38 vCPU-minutes."]}}